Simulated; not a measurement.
{"formula": "Sr2MnTaO6", "space_group": "P2_1/c", "property": "magnetic ordering temperature, exchange couplings and magnons", "method": {"name": "r²SCAN+U (U = 1.7 eV on Mn) fit to collinear orders' energies, with a classical Monte Carlo", "program": "The DFT code and UppASD 6.0.2", "known_error": "On oxides and fluorides with a U it was mostly too low, and came within a quarter of the measured ordering temperature for 7 of 9 in our first test but only 1 of 11 in a second, where it gave 0.1 to 2 times the measured one, and it was far too high for a ferromagnetic iodide."}, "notes": ["These values belong to the calculated collinear order, which may well not be the real one, and another order would have others.", "The couplings are from the energies of collinear orders, with the relaxed crystal held. 17 runs were made, in cells of up to 40 atoms. The k-meshes have 36 to 72 points.", "The model leaves out anisotropy, which can hold a collinear order against a small gain.", "The Curie–Weiss temperature is much rougher than an ordering temperature, and can have the wrong sign where couplings compete.", "A coupling's neighbours are the number of such pairs that an atom of its first site has, on average.", "With the same couplings, quantum spins S would have mean-field and Curie–Weiss temperatures (S + 1)/S times as large as these classical ones.", "With a U the couplings and magnons may still be too strong. Classical spins order too low, which can hide that in the temperature.", "The values leave out spin–orbit coupling.", "The remaining notes are on the crystal's structure and ground state.", "In our tests on oxides, the gap in r²SCAN with a U missed measured ones by 0.5 eV on average, and was about as often too wide as too narrow.", "r²SCAN+U can choose the wrong magnetic order, or give one to a crystal that really has none."], "caution": "Some of these results are doubtful; see the notes after them.", "values": {"neel_temperature_K": null, "mean_field_temperature_K": null, "curie_weiss_temperature_K": -42, "model_keeps_the_order": false, "magnon_bandwidth_meV": null, "mean_spins_with_what_they_induce_μB": {"Mn": 4.0}, "chief_couplings": [{"pair": "Mn–Mn", "distance_Å": 5.48, "neighbours": 4, "spins": "opposed", "J_meV": -1.26}, {"pair": "Mn–Mn", "distance_Å": 5.68, "neighbours": 4, "spins": "half opposed", "J_meV": -0.5}, {"pair": "Mn–Mn", "distance_Å": 5.71, "neighbours": 4, "spins": "half opposed", "J_meV": -0.73}, {"pair": "Mn–Mn", "distance_Å": 7.75, "neighbours": 2, "spins": "parallel", "J_meV": 1.61}, {"pair": "Mn–Mn", "distance_Å": 8.35, "neighbours": 2, "spins": "parallel", "J_meV": -1.99}]}, "structure": {"cell": {"a": 5.486, "b": 5.477, "c": 9.963, "beta": 123.06}, "sites": [["Sr", "4e", 0.2449, 0.0116, 0.7494], ["Mn", "2a", 0, 0, 0], ["Ta", "2d", 0.5, 0, 0.5], ["O", "4e", 0.1988, 0.2269, 0.4795], ["O", "4e", 0.2524, 0.7192, 0.4793], ["O", "4e", 0.3064, 0.0034, 0.2657]], "relaxed_in": "r²SCAN+U (U = 1.7 eV on Mn)", "starting_structure": "a calculated one from the Open Quantum Materials Database"}, "ground_state": {"method": "r²SCAN+U", "program": "dft", "energy_above_hull_meV_per_atom": 0, "magnetic_order": "antiferromagnetic"}, "notes_on_the_results": {"notes": ["They are fitted to E = −Σ J e·e over pairs of unit vectors, so a positive J favours parallel spins. There are 6 couplings, out to 8.4 Å, which take in those of longer bonds. The fit has no separate term for one bond within that reach. The fit misses the energies by 0.07 meV per spin, where those energies span 11 meV per spin. One of the orders lies 3.9 meV per spin below the calculated order.", "All of one atom's couplings add up to: Mn +4.25 meV. In such a sum each counts as positive where it favours this order. In the model, parallel spins lie 7.5 meV per spin above this order, with the structure held.", "Cooled in UppASD, the model ends in a spiral or canted state, 4.0 meV per spin below this order. That gain is 65.2% of the cooled state's energy. In that state the Mn–Mn pairs at 5.71 Å that are opposed in this order have a mean cosine of 0.00, and the Mn–Mn pairs at 8.35 Å that are parallel in this order have a mean cosine of −1.00.", "In a classical Monte Carlo (UppASD) the cooled state orders at 35 K, against 47 K in mean field. Since that state isn't the collinear order that was calculated, neither of its temperatures is given as a value. In one direction the order has next to no stiffness, so the Monte Carlo's figure depends much on the shape of the sample that was simulated, and isn't given as a value.", "The remaining notes are on the crystal's structure and ground state.", "In rougher runs, whose k-points may differ, another magnetic order has nearly the lowest one's energy, and a gap in r²SCAN+U that is about 0.8 eV wider."]}, "run_times": {"this_property": ["r²SCAN+U single point, 17 runs (spin-polarised): from 13 s (20 atoms, 72 k-points) to 56 s (40 atoms, 48 k-points) on 16 vCPUs (AMD EPYC), summing to 8.9 min.", "UppASD, classical Heisenberg Monte Carlo temperature scan with the model's ground state (4 spins and 32 couplings per cell, supercells of some thousands of spins): 24 s on 16 vCPUs (AMD EPYC).", "Together these used 2.5 vCPU-hours."]}}